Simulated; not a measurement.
{"formula": "Ge2Sb2Se5", "space_group": "P-3m1", "property": "lattice thermal conductivity", "of": {"temperature_K": 300}, "method": {"name": "the phonons' Boltzmann equation with three-phonon, four-phonon and isotope scattering but none by electrons, and wave-like tunnelling between branches, on forces from r²SCAN+rVV10", "program": "The DFT code, phono3py 4.13 and FourPhonon 1.3, with our own scripts for the force constants", "known_error": "In our test of r²SCAN+rVV10 near 300 K on 14 crystals of layers or chains, and none of molecules, it was typically a factor of 1.4 from the measured value, and mostly too high. None of those was a metal or a magnet, or held hydrogen."}, "notes": ["The crystal is taken as perfectly ordered, and any mixing of its elements on one kind of site, as in a solid solution, would usually lower the conductivity, and greatly if their masses differ widely.", "The conductivity is a mean over directions, for the perfect lattice as it is at 0 K, whether or not that survives to this temperature.", "The force constants were fitted to the forces in 100 randomly displaced supercells, without the long-range forces of Born charges, which need a gap.", "The strongest bonds set the cubic forces' share, which says little of a loosely held atom.", "The carriers' medians are weighted by the heat that each mode carries, and that of the free path needn't be the product of the other two. These medians follow whichever modes still carry the heat, so more scattering can raise them.", "Branches are counted from the lowest at each wavevector.", "The phonons' mesh has 867 wavevectors, and a listed mode's share of the heat is that of all its equivalent wavevectors together. The modes nearest Γ also stand for the longer waves that the mesh misses, so their shares, and those of the lowest frequencies, depend on the mesh.", "Tunnelling between branches is in the conductivity, and is left out of the shares of the heat and of the medians.", "An element's sites are numbered in the order in which the structure lists them.", "The heat capacity and the diffusivity too are the vibrations' alone.", "The supercells' electrons are smeared by 0.2 eV, which weakens any anomaly that comes from the Fermi surface.", "Wavevectors q are in the reciprocal axes of the conventional cell.", "The values leave out spin–orbit coupling."], "caution": "Some of these results are doubtful; see the notes after them.", "values": {"conductivity_W_per_m_K": 1.6, "conductivity_by_axis_W_per_m_K": {"a": 2.1, "b": 2.1, "c": null}, "isotopically_pure_conductivity_W_per_m_K": 1.6, "conductivity_in_100_nm_grains_W_per_m_K": 1.4, "frequency_below_which_heat_is_carried_in_100_nm_grains_cm-1": {"50%": 56, "90%": 98}, "percent_of_heat_by_the_lowest_three_branches_in_100_nm_grains": 37, "lattice_thermal_diffusivity_mm2_per_s": 0.99, "isochoric_heat_capacity_MJ_per_m3_K": 1.58, "heat_carriers": {"median_free_path_nm": 6.3, "median_speed_km_per_s": 1.4, "median_lifetime_ps": 4.8, "percent_of_heat_capacity_that_carries_half_the_heat": 5.1}, "frequency_below_which_heat_is_carried_cm-1": {"50%": 51, "90%": 95}, "percent_of_heat_by_frequency_cm-1": {"0 to 20": 13, "20 to 40": 24, "40 to 60": 23, "60 to 80": 23, "80 to 100": 9, "100 to 120": 2, "120 to 140": 1, "over 140": 5}, "percent_of_heat_by_branch": {"1": 14, "2": 14, "3": 14, "4": 8, "5": 8, "6": 8, "7 to 27": 34}, "modes_that_carry_the_most_heat": [{"branch": 3, "at": "q = (1/17, 0, 0)", "equivalent_wavevectors": 6, "frequency_cm-1": 20, "speed_km_per_s": 3.3, "lifetime_ps": 27, "percent_of_heat": 4.5}, {"branch": 2, "at": "q = (1/17, 0, 0)", "equivalent_wavevectors": 6, "frequency_cm-1": 11, "speed_km_per_s": 2.1, "lifetime_ps": 42, "percent_of_heat": 2.9}, {"branch": 1, "at": "q = (1/17, 0, 0)", "equivalent_wavevectors": 6, "frequency_cm-1": 11, "speed_km_per_s": 2.1, "lifetime_ps": 35, "percent_of_heat": 2.3}, {"branch": 2, "at": "q = (1/17, 1/17, 1/3)", "equivalent_wavevectors": 12, "frequency_cm-1": 21, "speed_km_per_s": 2.1, "lifetime_ps": 13, "percent_of_heat": 1.3}, {"branch": 6, "at": "q = (1/17, 1/17, 1/3)", "equivalent_wavevectors": 12, "frequency_cm-1": 43, "speed_km_per_s": 2.6, "lifetime_ps": 7.4, "percent_of_heat": 1.2}, {"branch": 2, "at": "q = (0, 1/17, 1/3)", "equivalent_wavevectors": 6, "frequency_cm-1": 13, "speed_km_per_s": 1.4, "lifetime_ps": 36, "percent_of_heat": 1.1}, {"branch": 3, "at": "q = (0, 0, 1/3)", "equivalent_wavevectors": 2, "frequency_cm-1": 16, "speed_km_per_s": 2.0, "lifetime_ps": 38, "percent_of_heat": 1.1}, {"branch": 5, "at": "q = (0, 1/17, 1/3)", "equivalent_wavevectors": 6, "frequency_cm-1": 34, "speed_km_per_s": 2.9, "lifetime_ps": 8.0, "percent_of_heat": 1.0}], "heat_capacity_weighted_anharmonic_linewidth_percent_of_frequency": 4.0, "cubic_forces_at_classical_thermal_displacements_percent_of_harmonic": 19, "four_phonon_percent_of_heat_carrying_phonons_scattering": 10, "tunnelling_percent_of_conductivity": 12}, "structure": {"cell": {"a": 3.948, "c": 16.946}, "sites": [["Ge", "2c", 0, 0, 0.3393], ["Sb", "2d", "1/3", "2/3", 0.1129], ["Se", "1a", 0, 0, 0], ["Se", "2d", "1/3", "2/3", 0.4145], ["Se", "2d", "1/3", "2/3", 0.7929]], "relaxed_in": "r²SCAN+rVV10", "starting_structure": "a calculated one from the Alexandria database"}, "ground_state": {"method": "r²SCAN+rVV10", "program": "dft", "energy_above_hull_meV_per_atom": 65, "magnetic_order": "none"}, "notes_on_the_results": {"notes": ["The lowest value by direction isn't settled, since much of it is tunnelling between modes, which this method overestimates across weakly bound layers or chains. So only the highest counts as a value.", "In r²SCAN+rVV10 the crystal has no gap, or one of under 0.1 eV. Heat that electrons carry, which is most of a good metal's, is left out, and so is their scattering of phonons. In our test, InAs, InSb and black phosphorus, whose calculated gaps are under 0.1 eV, came within 13% of their measured conductivities. Cu, TiC and θ-TaN came within 15% of the lattice's part in published calculations that have that scattering, but W was 4 times as high. Al was about 2 to 3.5 times as high as published even without it. TiN, HfN, TaC and NbC, which were checked for their high values, were 4 to 9 times as high as published lattice parts.", "The conductivity would be 11% higher without four-phonon scattering, and 3% lower in the relaxation-time approximation.", "Our own correction for the longest sound waves, which phono3py's mesh samples poorly, gives 6% of the conductivity.", "The grains' walls are taken to scatter every phonon. The conductivity in grains includes 0.19 W/(m K) of tunnelling, which was calculated again with the walls' scattering added to the modes' widths.", "Tunnelling isn't calculated again for the mean values without four-phonon scattering and with one isotope of each element, but is held at 0.19 W/(m K).", "By the fitted force constants, the lowest optical mode at Γ is 34 cm⁻¹, moving the atoms mostly perpendicular to c, with 40% of its kinetic energy on Se (30% on Se2), 31% on Sb and 29% on Ge; and the lowest mode of the waves that double the cell, at A, is 17 cm⁻¹, moving the atoms mostly perpendicular to c, with 48% of its kinetic energy on Sb and 44% on Se (25% on Se3 and 13% on Se1). Under 40 cm⁻¹ the fit can be off by tens of cm⁻¹, and can hide a weak instability. A mode can be low because its atoms are heavy, so these shares needn't show which atom is held most loosely.", "At 300 K its phonons are strongly damped. Heat then also shifts their frequencies, which is left out, and can change the value by a third or more.", "A separate calculation of its harmonic spectrum, by frozen waves, found no imaginary mode at its own wavevectors.", "The remaining notes are on the crystal's structure and ground state.", "Another structure of this formula, one from OQMD in space group P-3m1 too but with its atoms arranged differently, lies 22 meV per atom below the crystal.", "The ground state's bands, in r²SCAN+rVV10, touch or overlap only slightly, and that functional can close a real gap."]}, "run_times": {"this_property": ["Drawing of randomly displaced supercells: 1 s on 4 vCPUs (AMD EPYC).", "r²SCAN+rVV10 single point, 104 runs: from 14 s (27 atoms, 32 k-points) to 66 s (45 atoms, 36 k-points) on 16 vCPUs, summing to 64 min.", "phono3py and FourPhonon, phonon Boltzmann transport with three-phonon scattering and randomly sampled four-phonon processes, after a fit of force constants to given forces (9 atoms, 867 three-phonon q-points): 3.5 min on 16 vCPUs (AMD EPYC).", "Together these used 18 vCPU-hours."]}}